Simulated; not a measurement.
{"material": "FeAl on AlN(0001)", "family": "contacts to nitride semiconductors", "design": {"semiconductor": "AlN", "face": "(0001)", "contact": "FeAl"}, "method": "Our DFT code. The contact is strained by up to 7% to fit the semiconductor's face, in up to eight orientations. For each, the learned potential PET-MAD searches where the two crystals end and how their outer atoms lie. Cells are ranked by its interface energy plus its energy for straining 1 nm of the contact. The lowest four, of those within 0.4 J/m² of the lowest, are relaxed in r²SCAN with PAW at 480 eV. Each alternates semiconductor and contact, with no vacuum and two interfaces, which are searched separately. Unless the face is polar, its barrier is the mean of the two. The electrostatic potential in the semiconductor's middle places the bulk's HSE06 band edges against r²SCAN's Fermi level, and the result is the mean over the cells. A cell's k-mesh is shifted to leave out the zone's centre and its other high-symmetry points, so that r²SCAN's narrow gap holds the Fermi level back less. VASP supplied the edges' small steps from the k-mesh to the true extrema, and the valence edge's rise by spin–orbit coupling.", "check_against_measurements": {"summary": "This method failed its comparison with measurements on such contacts. Against published electron barriers of 13 contacts on GaN and AlN, it was 1.16 eV off (root mean square), though studies of n-type and p-type layers differ by more than that among themselves. Within one study, the difference between two contacts was 1.00 eV off, which is worse than the 0.42 eV of predicting none. AlGaN₂, BN, most compounds and interface energies are unchecked. That comparison came before the search was made to favour stoichiometric faces, and a rerun of most of its cases was still worse than predicting none. The calculated gaps of GaN and AlN are 3.15 and 5.61 eV, against a measured 3.43 (Liu et al., MRS Proceedings) and 6.02 (Physical Review B 82, 075208, 2010). So these values are this method's, and aren't known to be a real contact's.", "properties": {}}, "no_result": "1 of its 1 cells gave no result, as their electrons didn't reach self-consistency, their distances or energies were impossible, or their runs were lost.", "run_times": ["structure search with the learned potential PET-MAD (185 atoms): 1,272 s on 16 vCPUs (AMD EPYC)."]}